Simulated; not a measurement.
{"formula": "Zr2Co15Ni2", "space_group": "R-3m", "property": "plasma frequency and Fermi velocity", "method": {"name": "r²SCAN", "program": "The DFT code and BoltzTraP2 26.3.1", "known_error": "In our tests on 28 metals, its plasma frequencies missed the measured ones by 13% in the median and were mostly too high, most of all in the magnets Fe and FeSn, at 1.7 and 2.6 times the measured."}, "notes": ["BoltzTraP2 interpolated the bands from 2128 irreducible k-points. The sums over the Fermi surface are at 300 K, without spin–orbit coupling. The plasma frequency is Drude's, unscreened. All electrons are taken to have one mean free path λ, which isn't calculated. Correlations that make electrons heavier are left out.", "These are the figures of the magnetic order that is given, and can change much with that order.", "The remaining notes are on the crystal's structure and ground state.", "r²SCAN puts the magnetic metals Cr, Fe and Co too low in energy beside many of their compounds, so one that has been made can seem unstable, most of all where that element is among its competing phases.", "r²SCAN can give a metal moments that are too large, or that the real one lacks, and can choose the wrong order."], "structure": {"cell": {"a": 8.137, "c": 11.989}, "sites": [["Zr", "6c", 0, 0, 0.3347], ["Co", "9d", 0.5, 0, 0.5], ["Co", "18f", 0.2981, 0, 0], ["Co", "18h", 0.1652, 0.8348, 0.4876], ["Ni", "6c", 0, 0, 0.0997]], "relaxed_in": "r²SCAN", "starting_structure": "a calculated one from the Alexandria database"}, "values": {"plasma_frequency_eV": 3.36, "rms_fermi_velocity_1e5_m_per_s": 2.56, "resistivity_times_mean_free_path_1e-16_ohm_m2": 15.7, "lowest_plasma_frequency_eV": 3.24, "highest_plasma_frequency_eV": 3.6, "resistivity_times_mean_free_path_along_best_axis_1e-16_ohm_m2": 13.0, "resistivity_times_mean_free_path_along_worst_axis_1e-16_ohm_m2": 17.5, "spin_polarisation_of_current_percent": 71}, "ground_state": {"method": "r²SCAN", "program": "dft", "energy_above_hull_meV_per_atom": 55, "magnetic_order": "ferromagnetic"}, "notes_on_the_results": {"notes": ["The plasma frequency is 3.24 eV in the ab plane and 3.60 along c, with a root mean square of 3.36.", "The resistivity times λ is 17.5 × 10⁻¹⁶ Ω m² in the ab plane and 13.0 along c, with a harmonic mean of 15.7.", "The mean plasma frequency is 3.11 eV for the majority spin and 1.29 eV for the minority spin, which add in squares. In these sums the two spins have 0.18 and 0.62 states per eV and atom, with root-mean-square velocities of 5.02 and 1.11 × 10⁵ m/s. With one relaxation time, the current's spin polarisation is 71%, in favour of the majority spin."]}, "run_times": {"this_property": ["r²SCAN single point with band energies, 25 runs (19 atoms, 500 k-points, spin-polarised): from 41 s to 3.9 min (both of those: bands at 160 k-points) on 16 vCPUs, summing to 50 min.", "BoltzTraP2, band interpolation and Boltzmann transport, 5 runs (19 atoms, 23 bands): from 6 s (50 irreducible k-points) to 37 s (2,128 irreducible k-points) on 4 vCPUs (Intel Xeon), summing to 85 s.", "Together these used 13 vCPU-hours."]}}